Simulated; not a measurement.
{"formula": "MoCrAl", "space_group": "I4mm", "property": "magnetic ordering temperature, exchange couplings and magnons", "method": {"name": "r²SCAN linear response, with a classical Monte Carlo", "program": "The DFT code and UppASD 6.0.2"}, "notes": ["The spins are turned slightly, with all the electrons free to relax, and the energy is mapped on E = −Σ J e·e over pairs of unit vectors, so a positive J favours parallel spins.", "The Curie–Weiss temperature is much rougher than an ordering temperature, and can have the wrong sign where couplings compete.", "A coupling's neighbours are the number of such pairs that an atom of its first site has, on average.", "The remaining notes are on the crystal's structure and ground state.", "r²SCAN puts the magnetic metals Cr, Fe and Co too low in energy beside many of their compounds, so one that has been made can seem unstable, most of all where that element is among its competing phases.", "r²SCAN can give a metal moments that are too large, or that the real one lacks, and can choose the wrong order."], "caution": "Some of these results are doubtful; see the notes after them.", "structure": {"cell": {"a": 3.114, "c": 8.843}, "sites": [["Mo", "2a", 0, 0, 0], ["Cr", "2a", 0, 0, 0.3541], ["Al", "2a", 0, 0, 0.6799]], "relaxed_in": "r²SCAN", "starting_structure": "a calculated one from the Alexandria database"}, "values": {"neel_temperature_K": 1170, "mean_field_temperature_K": 1460, "curie_weiss_temperature_K": 630, "model_keeps_the_order": true, "magnon_bandwidth_meV": 953, "fastest_magnon_speed_km_per_s": 150, "mean_spins_with_what_they_induce_μB": {"Cr": 1.0}, "chief_couplings": [{"pair": "Cr–Cr", "distance_Å": 3.11, "neighbours": 4, "spins": "parallel", "J_meV": 46.2}, {"pair": "Cr–Cr", "distance_Å": 4.4, "neighbours": 4, "spins": "parallel", "J_meV": 19.3}, {"pair": "Cr–Cr", "distance_Å": 4.94, "neighbours": 8, "spins": "opposed", "J_meV": -8.8}, {"pair": "Cr–Cr", "distance_Å": 6.23, "neighbours": 4, "spins": "parallel", "J_meV": 6.3}, {"pair": "Cr–Cr", "distance_Å": 6.62, "neighbours": 16, "spins": "opposed", "J_meV": -1.9}, {"pair": "Cr–Cr", "distance_Å": 7.95, "neighbours": 8, "spins": "opposed", "J_meV": -1.3}, {"pair": "Cr–Cr", "distance_Å": 8.81, "neighbours": 4, "spins": "parallel", "J_meV": -3.0}]}, "ground_state": {"method": "r²SCAN", "program": "dft", "energy_above_hull_meV_per_atom": 135, "magnetic_order": "antiferromagnetic"}, "notes_on_the_results": {"notes": ["In this calculation it is a metal. The moment on Mo (0.90 μB) counts as induced, and not as a spin. Induced moments are by Hirshfeld's partitioning.", "All of one atom's couplings add up to: Cr +377 meV. In such a sum each counts as positive where it favours this order. The model fades them out between 12 and 24 Å, and each sum is of the faded ones, though the chief couplings are given whole. In the model, parallel spins lie 107 meV per spin above this order, with the structure held.", "In the model this order is stable against every small turn, so no spiral, canting or other order lies lower.", "Moments this small change their size as they turn, which the model leaves out, so the temperatures may be wrong by a factor of two or more.", "The magnons are from linear spin-wave theory without anisotropy. The higher magnons would be broadened by the electrons' spin flips. The model holds these small moments at a fixed size, so its magnons may be far off.", "The response is on a k-mesh of 1,024 points, with a smearing of 0.1 eV.", "A metal's distant couplings converge slowly. In our test on 142 metals of up to 16 atoms, by the force theorem, a k-mesh 1.5 times as fine, with the couplings faded out by 36 Å, changed the mean-field temperature by a median 1%. It changed those stiffnesses and magnon speeds that we would give as values by a median 3%, and one in ten by over 14%, and it reversed the order's stability against small turns in 9 of the metals."]}, "run_times": {"this_property": ["r²SCAN single point (6 atoms, 243 k-points, spin-polarised, light settings): 6 s on 4 vCPUs (Intel Xeon).", "r²SCAN single point with exchange couplings (6 atoms, 1,024 k-points, spin-polarised): 12 min on 4 vCPUs (Intel Xeon).", "UppASD, classical Heisenberg Monte Carlo temperature scan with the model's ground state and spin waves (2 spins and 1,356 couplings per cell, supercells of some thousands of spins): 5.1 min on 4 vCPUs (AMD EPYC).", "Together these used 67 vCPU-minutes."]}}